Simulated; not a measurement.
{"formula": "CsBeAsO4", "space_group": "Pna2_1", "property": "orbital make-up of the electronic states", "method": {"name": "r²SCAN, with Löwdin's projections of the states", "program": "our DFT code", "known_error": "In our tests on 61 crystals, our DFT code and VASP agreed within 0.05 eV on a centre and 1 point on a share nine times in ten, but another choice of orbitals often changes a share by 10 to 60% of itself, and typically moves a centre by 0.1 eV, or by 0.3 for an early metal's d and 0.7 for a metal's p."}, "notes": ["Our DFT code projects the states on free atoms' orbitals, made orthogonal by Löwdin's method, and our own script averages over energy, so counts and shares are approximate.", "A shell's centre is the mean energy of the middle 80% of its filled states, over all its element's atoms, and its marks are the means around their 10% and 90% points. Its count includes its share of the bonds, so a formally empty shell has one too.", "What a shell has below the lowest energy that is counted, as in the 2s bands of N, O and F, is left out, so its count can be short.", "Energies are from the valence-band top, and states are counted down to −12 eV, or −17 for Cs 5p and As 4s. A shell may have gaps between its marks, so its centre is a mean and needn't be a level. Weight in a distant band can pull a mark far out, and the centre too.", "The shares of the highest filled and the lowest empty state are means over any states that are degenerate with them. Those within 0.3 eV can differ, since a flatter band nearby can outweigh that state.", "The empty d shell of Cs isn't projected on, so the other atoms' shares take in part of that weight.", "These states are calculated without spin–orbit coupling, which would split Cs 5p.", "The remaining notes are on the crystal's structure and ground state.", "The gap in r²SCAN is typically 20 to 30% too narrow, by our tests."], "caution": "Some of these results are doubtful; see the notes after them.", "structure": {"cell": {"a": 9.412, "b": 8.846, "c": 5.167}, "sites": [["Cs", "4a", 0.0061, 0.1826, 0], ["Be", "4a", 0.1706, 0.405, 0.4993], ["As", "4a", 0.1742, 0.5858, 0.9977], ["O", "4a", -0.0001, 0.6225, 0.9823], ["O", "4a", 0.2228, 0.4464, 0.7921], ["O", "4a", 0.2239, 0.538, 0.3003], ["O", "4a", 0.2416, 0.2445, 0.4081]], "relaxed_in": "r²SCAN", "starting_structure": "a measured one from the Crystallography Open Database"}, "values": {"filled_shells": {"Cs 5p": {"electrons_per_atom": 5.9, "centre_eV": -6.0, "lower_mark_eV": -6.4, "upper_mark_eV": -4.7}, "As 4s": {"electrons_per_atom": 0.5, "centre_eV": -8.5, "lower_mark_eV": -8.9, "upper_mark_eV": -7.5}, "As 4p": {"electrons_per_atom": 1.2, "centre_eV": -4.69, "lower_mark_eV": -6.0, "upper_mark_eV": -2.3}, "O 2p": {"electrons_per_atom": 5.0, "centre_eV": -2.13, "lower_mark_eV": -5.9, "upper_mark_eV": -0.4}}, "shares_within_0.3_eV_of_the_valence_band_top_percent": {"O 2p": 98, "the rest": 2}, "shares_within_0.3_eV_of_the_conduction_band_bottom_percent": {"O 2p": 16, "As 4s": 13, "the rest": 72}, "shares_of_the_highest_filled_state_percent": {"O 2p": 98, "the rest": 2}, "shares_of_the_lowest_empty_state_percent": {"O 2p": 13, "As 4s": 11, "the rest": 75}}, "ground_state": {"method": "r²SCAN", "program": "our DFT code", "energy_above_hull_meV_per_atom": 0, "magnetic_order": "none"}, "notes_on_the_results": {"notes": ["The highest energy at which Cs 5p holds most of the states is −5.78 eV, with no empty range between that and the next filled states.", "The rest of the states lies in shells that aren't named, such as most elements' outer s, or in no orbital, as between the atoms. At the conduction-band bottom it is so large that the named shells are a poor description. Most metals' empty p shells aren't projected on, so their neighbours' counts and shares take in part of that weight."]}, "run_times": {"this_property": ["Our DFT code, r²SCAN single point with density of states (28 atoms, 45 k-points, 462-point k-mesh for the density of states): 61 s on 16 vCPUs (AMD EPYC)."]}}